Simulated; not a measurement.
{"formula": "BaTi4(PO4)6", "space_group": "R-3", "property": "Seebeck coefficient against doping and temperature", "of": {"carriers": "holes"}, "method": {"name": "Boltzmann equation at a constant relaxation time, on r²SCAN's bands with spin–orbit coupling", "program": "The DFT code and BoltzTraP2 26.3.1", "known_error": "In our only tests with gaps over 1 eV in r²SCAN, on three oxides and TiCoSb, whose gaps reach 2.2 eV, it fell short of all 14 measured coefficients, typically by a third."}, "notes": ["BoltzTraP2 interpolated the bands from 18 k-points that symmetry leaves distinct, and misses further points near the edges by about 5 meV.", "Each mass is that of one parabolic band with as many holes and the same conductivity or Seebeck coefficient.", "The values without an axis are for grains of all orientations side by side.", "While one sign of carrier conducts, the coefficient depends on how the relaxation time changes with energy, and not on its length. The second set of values has scattering in proportion to the density of states, which in doped crystals missed measurements by more, nearly always falling short, and sometimes had the wrong sign.", "Doping only moves the Fermi level in the static crystal's bands, which is crude at 10²¹ per cm³. Phonon drag and polarons are left out, and whether the crystal can be so doped or so heated isn't calculated.", "The remaining notes are on the crystal's structure and ground state.", "In a wide-gap oxide of Ti, V, Nb, Ta, Mo or W, the gap in r²SCAN is typically 0 to 15% below the measured edge of absorption, by our tests."], "caution": "Some of these results are doubtful; see the notes after them.", "values": {"net_doping_per_cm3": [1e+18, 1e+19, 1e+20, 1e+21], "seebeck_coefficient_microvolt_per_K": {"300 K": [781, 582, 384, 184], "600 K": [826, 628, 429, 230], "900 K": [861, 663, 465, 266]}, "seebeck_coefficient_with_scattering_by_density_of_states_microvolt_per_K": {"300 K": [799, 601, 403, 206], "600 K": [836, 637, 439, 238], "900 K": [866, 667, 469, 270]}, "seebeck_coefficient_by_axis_microvolt_per_K": {"a": {"300 K": [780, 582, 384, 184], "600 K": [831, 632, 434, 235], "900 K": [869, 670, 472, 274]}, "c": {"300 K": [781, 582, 384, 183], "600 K": [820, 621, 422, 222], "900 K": [850, 652, 454, 255]}}, "conductivity_over_relaxation_time_1e18_per_ohm_m_s": {"300 K": [0.0015, 0.015, 0.14, 1.3], "600 K": [0.00097, 0.0097, 0.096, 0.91], "900 K": [0.00076, 0.0076, 0.075, 0.72]}, "conductivity_over_relaxation_time_by_axis_1e18_per_ohm_m_s": {"a": {"300 K": [0.0012, 0.012, 0.12, 1.1], "600 K": [0.00083, 0.0083, 0.083, 0.78], "900 K": [0.00067, 0.0067, 0.067, 0.64]}, "c": {"300 K": [0.0019, 0.019, 0.19, 1.7], "600 K": [0.0012, 0.012, 0.12, 1.2], "900 K": [0.00093, 0.0093, 0.092, 0.88]}}, "fermi_level_below_the_valence_band_top_eV": {"300 K": [-0.2, -0.14, -0.08, -0.01], "600 K": [-0.43, -0.31, -0.19, -0.06], "900 K": [-0.67, -0.49, -0.31, -0.13]}, "conductivity_mass_in_electron_masses": {"300 K": [19, 19, 20, 22], "600 K": [29, 29, 29, 31], "900 K": [37, 37, 37, 39]}, "seebeck_mass_in_electron_masses": {"300 K": [9.2, 9.2, 9.2, 8.3], "600 K": [6.6, 6.6, 6.5, 6.2], "900 K": [5.8, 5.8, 5.7, 5.6]}, "highest_power_factor_over_relaxation_time_1e10_W_per_m_K2_s": {"300 K": 4.4, "600 K": 4.8, "900 K": 5.1}, "doping_at_that_power_factor_per_cm3": {"300 K": 9e+20, "600 K": 1e+21, "900 K": 1e+21}, "seebeck_coefficient_at_that_power_factor_microvolt_per_K": {"300 K": 194, "600 K": 230, "900 K": 266}, "gap_of_these_bands_eV": 3.35}, "structure": {"cell": {"a": 8.296, "c": 23.272}, "sites": [["Ba", "3a", 0, 0, 0], ["Ti", "6c", 0, 0, 0.151], ["Ti", "6c", 0, 0, 0.3521], ["P", "18f", 0.0002, 0.283, 0.7488], ["O", "18f", 0.0091, 0.1893, 0.0954], ["O", "18f", 0.0324, 0.8304, 0.1961], ["O", "18f", 0.0668, 0.2156, 0.3971], ["O", "18f", 0.0797, 0.2203, 0.6997]], "relaxed_in": "r²SCAN", "starting_structure": "a calculated one from the Materials Cloud three-dimensional crystals database, as copied in the data set Massive Atomic Diversity"}, "ground_state": {"method": "r²SCAN", "program": "dft", "energy_above_hull_meV_per_atom": 0, "magnetic_order": "none"}, "notes_on_the_results": {"notes": ["The holes are so heavy that they may hop rather than move in bands, which the calculation assumes.", "The bands have a gap of 3.35 eV, against a gap of 3.35 eV without spin–orbit coupling.", "Within 0.3 eV of their top, the valence bands have maxima at the zone-boundary point k = (0, 0.5, 1) (one valley), at Γ (one valley, 0.01 eV lower), at Γ (one valley, 0.07 eV lower), at a point near k = (0.32, 0.32, 0) (2 valleys, 0.18 eV lower) and further off at other points. Here k is in the reciprocal axes of the conventional cell. Valleys with a barrier of under 15 meV between them count as one.", "The highest power factor is sought among the dopings of 10¹⁷ to 10²¹ per cm³ that give the coefficient the carriers' own sign, and leave the Fermi level within 0.5 eV of the gap. At 600 and 900 K it is still rising at one of those limits."]}, "run_times": {"this_property": ["r²SCAN+SOC single point with band energies, 2 runs (35 atoms, 25 k-points): 31 s (bands at 18 k-points) and 37 s (bands at 40 k-points) on 16 vCPUs (AMD EPYC).", "BoltzTraP2, band interpolation and Boltzmann transport (35 atoms, 29 bands, 18 irreducible k-points): 5 s on 4 vCPUs (AMD EPYC).", "BoltzTraP2, band interpolation and search for valleys (35 atoms, 29 bands, 18 irreducible k-points): 2 s on 4 vCPUs (AMD EPYC).", "Together these used 19 vCPU-minutes."]}}